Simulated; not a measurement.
{"formula": "Cs2LiTbCl6", "space_group": "Fm-3m", "property": "Bader charges", "method": {"name": "r²SCAN+rVV10, with Bader's analysis of the density", "program": "our DFT code", "known_error": "In our tests on ten compounds of lanthanides with 4f in the core, our DFT code's charge on the lanthanide was 0.03 to 0.08 e higher than VASP's, and no other element's differed by more."}, "notes": ["A Bader charge is not an oxidation state: in a salt it's usually smaller, and in an alloy it also counts how the atoms share the space.", "Our own script averages the atoms' charges, and gives any maximum of the density on a bond between two like atoms of a non-metal or metalloid to those atoms.", "The remaining notes are on the crystal's structure and ground state.", "Tb is calculated as trivalent, with its 4f electrons held in the core, so their moment and levels are left out. Its PAW file is pslibrary's, regenerated with an added f projector that was set by agreement with VASP.", "The gap in r²SCAN+rVV10 is usually too narrow, but the 4f levels that are left out, above all Pr's and Tb's, can really lie inside a wide gap, and make the real one narrower still."], "values": {"mean_charges_e": {"Cs": 0.87, "Li": 0.92, "Tb": 2.11, "Cl": -0.8}, "mean_basin_volumes_Å3": {"Cs": 36.3, "Li": 3.7, "Tb": 15.2, "Cl": 31.6}}, "structure": {"cell": {"a": 10.401}, "sites": [["Cs", "8c", 0.25, 0.25, 0.25], ["Li", "4a", 0, 0, 0], ["Tb", "4b", 0.5, 0.5, 0.5], ["Cl", "24e", 0.2468, 0, 0]], "relaxed_in": "r²SCAN+rVV10", "starting_structure": "a calculated one from the Materials Project"}, "ground_state": {"method": "r²SCAN+rVV10", "program": "our DFT code", "energy_above_hull_meV_per_atom": 0, "magnetic_order_without_4f_moments": "none"}, "run_times": {"this_property": ["Our DFT code, r²SCAN+rVV10 single point with Bader charges (10 atoms, 5×5×5 k-mesh): 7 s on 4 vCPUs (AMD EPYC)."]}}